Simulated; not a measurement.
{"material": "amorphous Hf₀.₆Si₀.₄O₁.₂₂N₀.₅₂ on monolayer WSe₂", "family": "amorphous insulators on monolayer channels", "design": {"channel": "WSe2", "host": "Hf", "guest": "Si", "share": 0.4, "nitrogen": 0.3}, "what": "one periodic stack of amorphous Hf₀.₆Si₀.₄O₁.₂₂N₀.₅₂ and monolayer WSe₂, with two interfaces", "formula": "Hf29W12H8N26O61Se24Si19", "method": "A stack is periodic, with one perfect trigonal prismatic sheet of 12 formula units between the two faces of a film of the insulator. The film was melted and quenched alone by the learned potential PET-MAD, with every mass set to 25 u, and four hydrogens on each face, which extra anions balance (two H₂O in an oxide). Restraints kept it within 21 Å, the anions apart, and each hydrogen on an anion near its face. That potential, with D3's dispersion, laid the sheet on the film and set the stack's height. Then r²SCAN+rVV10 relaxed its atoms for up to about eight steps at Γ, and r²SCAN at one other k-point lined up the sheet and the film's middle by the potentials at their atoms. The insulator's edges are medians over 6 cells of the glass alone, which PET-MAD quenched and r²SCAN relaxed. They are from PBE0 with 1/ε∞ of exact exchange, in one snapshot of PET-MAD's zero-point and 300 K vibrations. The sheet is cut from the 2H crystal, as r²SCAN+rVV10 relaxes that. Its edges are the free sheet's in HSE06, each moved as spin–orbit coupling moves r²SCAN's. The code is our DFT code, but for the crystal, the spin–orbit shifts and the glass's ε∞, which are VASP's.", "check_against_measurements": {"summary": "This method failed its check, against 20 barriers for holes by photoemission on MoS₂ and WS₂ of one or more layers. A change of insulator was 1.31 eV off (root mean square), where 0.5 was allowed and predicting no change gives 1.28. The values were 1.0 eV off, and the worst, one each of TiO₂ and ZnO, 2.5 eV. Three changes of channel on silica were 0.95 eV off, against 0.57. Six conduction edges by internal photoemission were from 0.4 eV too low to 1.4 eV too high. These figures are from before hydrogen was tethered to the anions in the melt. The channel's gap, which the barrier for electrons subtracts, is unchecked, as are the density, the permittivity and the bonds.", "properties": {}}, "caveats": ["The barriers rest on the dipoles of the film's faces, which the potential and the assumed amount of hydrogen set, and the standard errors leave that out. The potential feels no long-range field, and nothing keeps a film unpolarised. So a stack's barriers are for the film's middle, between faces whose own can differ by 2 eV. An insulator that is grown on a sheet may meet it quite differently, and its screening of the sheet's gap isn't included.", "A stack has a gap if r²SCAN gives it over 0.3 eV at its one k-point. The others are averaged in, and the mean is unsound if they are the majority.", "By our own rule, a cell is partly crystallised if its cations' strongest Bragg peak is over half a perfect crystal's. Glassy ones have 0.15 to 0.4 of it, and some lie between.", "The hybrid's gaps of these glasses can miss those of real films by about 2 eV either way. Silica's is 9.9 eV against a measured 8.9 (Afanas'ev and Stesmans, 2000).", "The quick quench leaves defects in some films, such as molecules of water, or silicon with under four anions."], "this_stack": {"electron_barrier_ev": 1.006, "hole_barrier_ev": 2.386, "r2scan_gap_at_one_k_point_ev": 2.305}, "mean_of_all_stacks": {"electron_barrier_ev": 1.407, "hole_barrier_ev": 1.985, "percent_with_a_gap": 100.0}, "partly_crystallised": false, "strongest_bragg_peak_of_the_cations": 0.203, "closest_pair_across_without_hydrogen": {"atoms": "Se–O", "angstrom": 3.03}, "hydrogens_on_no_anion": 0, "quench_ps": 13.8, "structure_from_learned_potential": {"lattice_angstrom": [[11.424, 0.0, 0.0], [-5.712, 9.894, 0.0], [0.0, 0.0, 26.625]], "sites_fractional": [["W", 0.176, 0.6756, 0.0604], ["Se", 0.8424, 0.3433, 0.9973], ["Se", 0.8435, 0.3423, 0.1227], ["W", 0.3447, 0.0101, 0.0607], ["Se", 0.0091, 0.6752, 0.9984], ["Se", 0.0096, 0.676, 0.123], ["W", 0.1787, 0.1782, 0.0599], ["Se", 0.8438, 0.842, 0.9973], ["Se", 0.8428, 0.8437, 0.1224], ["W", 0.3435, 0.5095, 0.0601], ["Se", 0.0106, 0.1765, 0.9972], ["Se", 0.01, 0.177, 0.12], ["W", 0.5099, 0.8427, 0.0601], ["Se", 0.1773, 0.5104, 0.9974], ["Se", 0.1763, 0.5089, 0.1225], ["W", 0.5101, 0.343, 0.0605], ["Se", 0.1775, 0.0104, 0.9993], ["Se", 0.1765, 0.01, 0.1227], ["W", 0.6767, 0.6763, 0.06], ["Se", 0.3445, 0.3437, 0.9975], ["Se", 0.3436, 0.3435, 0.1229], ["W", 0.8421, 0.0085, 0.0592], ["Se", 0.5103, 0.6763, 0.9976], ["Se", 0.5099, 0.6762, 0.1224], ["W", 0.6767, 0.1764, 0.06], ["Se", 0.3425, 0.8428, 0.998], ["Se", 0.3432, 0.8423, 0.1228], ["W", 0.8425, 0.5089, 0.0606], ["Se", 0.5098, 0.1762, 0.9978], ["Se", 0.5108, 0.1766, 0.1229], ["W", 0.0089, 0.8419, 0.0605], ["Se", 0.6768, 0.5093, 0.9978], ["Se", 0.6762, 0.51, 0.1231], ["W", 0.0097, 0.3443, 0.0593], ["Se", 0.6757, 0.0093, 0.9972], ["Se", 0.6769, 0.0096, 0.1222], ["N", 0.8766, 0.197, 0.5363], ["N", 0.1373, 0.2066, 0.6512], ["N", 0.9696, 0.3729, 0.6237], ["O", 0.0174, 0.8228, 0.6604], ["O", 0.3147, 0.4581, 0.7855], ["O", 0.4445, 0.9982, 0.2882], ["O", 0.5823, 0.7321, 0.4401], ["Si", 0.3685, 0.9422, 0.4488], ["Hf", 0.7127, 0.8142, 0.598], ["O", 0.4077, 0.6272, 0.2426], ["Hf", 0.0276, 0.387, 0.3913], ["N", 0.4069, 0.8606, 0.6481], ["Si", 0.0718, 0.8783, 0.8428], ["Si", 0.8404, 0.3427, 0.6644], ["Hf", 0.7986, 0.5129, 0.4206], ["Si", 0.0513, 0.5289, 0.5934], ["O", 0.8921, 0.3822, 0.4531], ["O", 0.8089, 0.7025, 0.5889], ["O", 0.9568, 0.6964, 0.4223], ["O", 0.846, 0.1384, 0.8364], ["Hf", 0.3566, 0.5914, 0.3157], ["N", 0.7922, 0.4051, 0.8133], ["Hf", 0.2174, 0.8386, 0.6758], ["O", 0.2376, 0.5056, 0.6989], ["O", 0.4764, 0.3724, 0.6495], ["O", 0.4994, 0.0929, 0.5723], ["Hf", 0.1947, 0.0677, 0.3529], ["O", 0.5411, 0.6883, 0.3436], ["Si", 0.4249, 0.4112, 0.769], ["N", 0.9473, 0.2871, 0.3268], ["O", 0.6255, 0.7398, 0.5303], ["N", 0.3158, 0.0325, 0.7013], ["Hf", 0.6656, 0.4784, 0.691], ["Hf", 0.7647, 0.5058, 0.5609], ["O", 0.8912, 0.9769, 0.5712], ["Si", 0.5785, 0.6725, 0.701], ["N", 0.4151, 0.1858, 0.339], ["N", 0.7113, 0.1795, 0.6576], ["O", 0.4356, 0.8785, 0.4881], ["Si", 0.9254, 0.0801, 0.5238], ["O", 0.1246, 0.4776, 0.5494], ["O", 0.4907, 0.2552, 0.2524], ["O", 0.8595, 0.6301, 0.7223], ["N", 0.3133, 0.2645, 0.7329], ["N", 0.4333, 0.3371, 0.4694], ["O", 0.4363, 0.423, 0.3193], ["Si", 0.8992, 0.7863, 0.7039], ["Hf", 0.6227, 0.8885, 0.4868], ["O", 0.8412, 0.9854, 0.4756], ["O", 0.7943, 0.8232, 0.3816], ["Hf", 0.9819, 0.5915, 0.7698], ["O", 0.2135, 0.4867, 0.3714], ["Si", 0.5691, 0.8432, 0.7791], ["O", 0.3505, 0.2255, 0.5788], ["O", 0.6357, 0.3367, 0.7335], ["O", 0.701, 0.9273, 0.6536], ["N", 0.9763, 0.6053, 0.565], ["N", 0.7121, 0.3067, 0.5341], ["O", 0.9823, 0.9526, 0.8469], ["Si", 0.35, 0.895, 0.3343], ["N", 0.4415, 0.9657, 0.3909], ["N", 0.6318, 0.549, 0.4043], ["Si", 0.0614, 0.8389, 0.4476], ["Hf", 0.4895, 0.237, 0.5235], ["Hf", 0.8891, 0.0066, 0.7985], ["Si", 0.5167, 0.1617, 0.2956], ["Si", 0.6196, 0.3166, 0.797], ["O", 0.9985, 0.729, 0.8168], ["Si", 0.6412, 0.7, 0.3872], ["O", 0.229, 0.1893, 0.2826], ["N", 0.6733, 0.2199, 0.3183], ["Hf", 0.0866, 0.2889, 0.5937], ["Hf", 0.3031, 0.1799, 0.6621], ["O", 0.265, 0.2422, 0.3959], ["O", 0.6227, 0.9489, 0.5612], ["Si", 0.8375, 0.3439, 0.3129], ["Hf", 0.2296, 0.3, 0.4638], ["O", 0.6874, 0.119, 0.4673], ["O", 0.072, 0.9695, 0.4162], ["O", 0.2164, 0.8833, 0.5932], ["Hf", 0.3886, 0.8853, 0.5699], ["O", 0.6967, 0.8455, 0.8036], ["O", 0.0371, 0.2361, 0.4279], ["O", 0.896, 0.3935, 0.7215], ["N", 0.5595, 0.4589, 0.5562], ["Hf", 0.1585, 0.3032, 0.7188], ["O", 0.743, 0.7354, 0.681], ["Hf", 0.3482, 0.654, 0.6427], ["Hf", 0.553, 0.5508, 0.4853], ["N", 0.1728, 0.7093, 0.7373], ["Hf", 0.8999, 0.0176, 0.3976], ["Hf", 0.6338, 0.1281, 0.3913], ["O", 0.3996, 0.0818, 0.4759], ["N", 0.3007, 0.439, 0.5909], ["O", 0.1106, 0.8466, 0.8982], ["Si", 0.4238, 0.3924, 0.5932], ["O", 0.7493, 0.5528, 0.4897], ["O", 0.8689, 0.4204, 0.2586], ["N", 0.5515, 0.5367, 0.7334], ["N", 0.5328, 0.1462, 0.8051], ["O", 0.5308, 0.6536, 0.6408], ["O", 0.7752, 0.4362, 0.6385], ["Hf", 0.6977, 0.1482, 0.5821], ["O", 0.6204, 0.9953, 0.759], ["Hf", 0.3555, 0.1226, 0.7753], ["O", 0.0201, 0.0738, 0.336], ["O", 0.6328, 0.3071, 0.4135], ["Hf", 0.909, 0.2905, 0.791], ["O", 0.3225, 0.7458, 0.3242], ["O", 0.0783, 0.4835, 0.7978], ["N", 0.4926, 0.7429, 0.7279], ["Si", 0.2933, 0.5399, 0.5417], ["Hf", 0.0579, 0.2259, 0.2854], ["Hf", 0.2681, 0.6084, 0.7642], ["O", 0.2072, 0.844, 0.4477], ["O", 0.2146, 0.9092, 0.3374], ["O", 0.9343, 0.9022, 0.743], ["O", 0.2085, 0.9843, 0.8134], ["Hf", 0.0142, 0.7958, 0.5752], ["O", 0.4265, 0.7754, 0.8149], ["O", 0.0261, 0.8547, 0.5054], ["Si", 0.3921, 0.2824, 0.2915], ["N", 0.3323, 0.4974, 0.4868], ["O", 0.7464, 0.0422, 0.3842], ["O", 0.8841, 0.4556, 0.3607], ["O", 0.9383, 0.1279, 0.2321], ["O", 0.0947, 0.1827, 0.5238], ["Hf", 0.5903, 0.9867, 0.6851], ["Si", 0.8056, 0.2627, 0.4938], ["N", 0.362, 0.6946, 0.5666], ["O", 0.1569, 0.6361, 0.6341], ["N", 0.9855, 0.189, 0.754], ["Hf", 0.4793, 0.3441, 0.393], ["O", 0.2013, 0.4204, 0.2682], ["N", 0.4834, 0.3376, 0.8083], ["H", 0.9196, 0.1328, 0.1972], ["H", 0.7921, 0.4072, 0.2394], ["H", 0.2471, 0.4559, 0.2364], ["H", 0.4851, 0.7091, 0.2314], ["H", 0.8032, 0.4257, 0.8509], ["H", 0.1468, 0.9215, 0.9213], ["H", 0.5797, 0.0919, 0.8012], ["H", 0.4234, 0.812, 0.8472]]}, "structure_after_r2scan": {"lattice_angstrom": [[11.424, 0.0, 0.0], [-5.712, 9.894, 0.0], [0.0, 0.0, 26.625]], "sites_fractional": [["W", 0.2321, 0.7021, 0.0629], ["Se", 0.8987, 0.3693, 0.9994], ["Se", 0.8995, 0.3682, 0.1251], ["W", 0.4002, 0.0354, 0.0629], ["Se", 0.0653, 0.7014, 0.0002], ["Se", 0.0654, 0.7018, 0.1258], ["W", 0.2336, 0.2035, 0.0623], ["Se", 0.8994, 0.8686, 0.9996], ["Se", 0.8992, 0.8693, 0.1255], ["W", 0.3991, 0.5353, 0.0627], ["Se", 0.0662, 0.2021, 0.9992], ["Se", 0.0679, 0.2037, 0.1244], ["W", 0.565, 0.8681, 0.0626], ["Se", 0.2329, 0.5363, 0.9998], ["Se", 0.2314, 0.5343, 0.1253], ["W", 0.5654, 0.3685, 0.0628], ["Se", 0.2332, 0.0357, 0.0008], ["Se", 0.2328, 0.036, 0.1253], ["W", 0.7328, 0.7028, 0.0627], ["Se", 0.4, 0.3697, 0.9997], ["Se", 0.3991, 0.3689, 0.1257], ["W", 0.9001, 0.0356, 0.0623], ["Se", 0.5657, 0.7021, 0.9999], ["Se", 0.5656, 0.7019, 0.1254], ["W", 0.7324, 0.2027, 0.0622], ["Se", 0.3986, 0.8683, 1.0], ["Se", 0.399, 0.8685, 0.1258], ["W", 0.8992, 0.5353, 0.0628], ["Se", 0.5655, 0.2022, 0.9997], ["Se", 0.5664, 0.2023, 0.1255], ["W", 0.065, 0.868, 0.0628], ["Se", 0.7325, 0.5356, 0.0001], ["Se", 0.7323, 0.5355, 0.1254], ["W", 0.0657, 0.3689, 0.0619], ["Se", 0.7323, 0.0351, 0.9998], ["Se", 0.7326, 0.0358, 0.1246], ["N", 0.8762, 0.1863, 0.5389], ["N", 0.1211, 0.2063, 0.6505], ["N", 0.955, 0.3725, 0.6231], ["O", 0.0006, 0.8323, 0.6597], ["O", 0.3007, 0.4653, 0.7829], ["O", 0.4283, 0.9793, 0.2886], ["O", 0.5705, 0.7087, 0.4356], ["Si", 0.3529, 0.9266, 0.4498], ["Hf", 0.6863, 0.8071, 0.5909], ["O", 0.3833, 0.6121, 0.2432], ["Hf", 0.0142, 0.3672, 0.3946], ["N", 0.3789, 0.8585, 0.6438], ["Si", 0.0596, 0.8888, 0.8422], ["Si", 0.8239, 0.3427, 0.6635], ["Hf", 0.7853, 0.4938, 0.4206], ["Si", 0.037, 0.5296, 0.5924], ["O", 0.8876, 0.3739, 0.4568], ["O", 0.7817, 0.688, 0.5899], ["O", 0.9427, 0.677, 0.4205], ["O", 0.8236, 0.1425, 0.833], ["Hf", 0.3441, 0.5735, 0.3166], ["N", 0.7799, 0.419, 0.813], ["Hf", 0.1959, 0.8399, 0.6736], ["O", 0.2232, 0.5123, 0.6977], ["O", 0.4622, 0.3724, 0.6496], ["O", 0.4975, 0.0697, 0.5721], ["Hf", 0.1788, 0.0506, 0.3518], ["O", 0.5345, 0.671, 0.3389], ["Si", 0.4128, 0.4204, 0.767], ["N", 0.9206, 0.2457, 0.3337], ["O", 0.6094, 0.7192, 0.5249], ["N", 0.3109, 0.0362, 0.7009], ["Hf", 0.6494, 0.4809, 0.689], ["Hf", 0.7538, 0.4959, 0.5611], ["O", 0.8895, 0.9551, 0.5706], ["Si", 0.5686, 0.6837, 0.6983], ["N", 0.3988, 0.1692, 0.3375], ["N", 0.6908, 0.1834, 0.6586], ["O", 0.4269, 0.8631, 0.485], ["Si", 0.9204, 0.0642, 0.5246], ["O", 0.1145, 0.4772, 0.5499], ["O", 0.476, 0.237, 0.2521], ["O", 0.8409, 0.6414, 0.7208], ["N", 0.3022, 0.2698, 0.7314], ["N", 0.4218, 0.3166, 0.4696], ["O", 0.4167, 0.4059, 0.3178], ["Si", 0.8839, 0.7993, 0.7031], ["Hf", 0.6179, 0.8794, 0.4759], ["O", 0.8405, 0.9731, 0.4754], ["O", 0.7867, 0.8042, 0.379], ["Hf", 0.9609, 0.6, 0.7691], ["O", 0.1978, 0.4646, 0.3721], ["Si", 0.5537, 0.8509, 0.7742], ["O", 0.3426, 0.2151, 0.5811], ["O", 0.6218, 0.346, 0.734], ["O", 0.6658, 0.9486, 0.6389], ["N", 0.9633, 0.6087, 0.5649], ["N", 0.7047, 0.2932, 0.5384], ["O", 0.9693, 0.9623, 0.8469], ["Si", 0.3362, 0.88, 0.336], ["N", 0.427, 0.9614, 0.392], ["N", 0.6201, 0.5276, 0.401], ["Si", 0.0449, 0.8202, 0.4458], ["Hf", 0.4817, 0.2234, 0.526], ["Hf", 0.8762, 0.0149, 0.7981], ["Si", 0.5005, 0.1429, 0.2956], ["Si", 0.6069, 0.3283, 0.7978], ["O", 0.9836, 0.7385, 0.8166], ["Si", 0.6325, 0.6804, 0.3833], ["O", 0.2128, 0.1741, 0.2816], ["N", 0.6571, 0.1964, 0.3188], ["Hf", 0.0735, 0.2897, 0.5919], ["Hf", 0.2876, 0.1785, 0.6613], ["O", 0.2512, 0.2213, 0.3962], ["O", 0.643, 0.9402, 0.5485], ["Si", 0.8235, 0.315, 0.3151], ["Hf", 0.2199, 0.2834, 0.4648], ["O", 0.6857, 0.1171, 0.4675], ["O", 0.0552, 0.9508, 0.4145], ["O", 0.1895, 0.8829, 0.5911], ["Hf", 0.3529, 0.8755, 0.5647], ["O", 0.6821, 0.8534, 0.798], ["O", 0.0249, 0.2167, 0.429], ["O", 0.8785, 0.3945, 0.7211], ["N", 0.5474, 0.4446, 0.5549], ["Hf", 0.1473, 0.3099, 0.7165], ["O", 0.7334, 0.7669, 0.681], ["Hf", 0.3351, 0.6594, 0.6416], ["Hf", 0.5424, 0.5369, 0.4832], ["N", 0.1515, 0.7119, 0.7353], ["Hf", 0.8856, 0.9974, 0.397], ["Hf", 0.6241, 0.1098, 0.3924], ["O", 0.3731, 0.0527, 0.4849], ["N", 0.2908, 0.4336, 0.5891], ["O", 0.1044, 0.8619, 0.8973], ["Si", 0.4127, 0.3863, 0.5919], ["O", 0.7339, 0.5323, 0.4884], ["O", 0.8707, 0.3883, 0.2605], ["N", 0.5398, 0.5472, 0.731], ["N", 0.5206, 0.1585, 0.8078], ["O", 0.5206, 0.6577, 0.6381], ["O", 0.7634, 0.4404, 0.6394], ["Hf", 0.6924, 0.1185, 0.5853], ["O", 0.598, 0.0029, 0.7565], ["Hf", 0.344, 0.1305, 0.7742], ["O", 0.0029, 0.0516, 0.3345], ["O", 0.6173, 0.2847, 0.4144], ["Hf", 0.8951, 0.299, 0.7895], ["O", 0.3153, 0.7318, 0.3293], ["O", 0.063, 0.4937, 0.7976], ["N", 0.4808, 0.7569, 0.7213], ["Si", 0.2849, 0.5369, 0.5409], ["Hf", 0.0412, 0.2078, 0.2856], ["Hf", 0.2463, 0.6115, 0.7634], ["O", 0.1913, 0.8253, 0.4477], ["O", 0.1992, 0.8914, 0.3381], ["O", 0.928, 0.915, 0.7434], ["O", 0.1944, 0.9919, 0.811], ["Hf", 0.9856, 0.7982, 0.5741], ["O", 0.4115, 0.7787, 0.8107], ["O", 0.0054, 0.8394, 0.5024], ["Si", 0.3763, 0.2655, 0.2906], ["N", 0.3201, 0.4821, 0.4869], ["O", 0.7019, 0.9831, 0.3978], ["O", 0.8694, 0.4284, 0.3618], ["O", 0.9371, 0.1302, 0.2274], ["O", 0.0888, 0.1702, 0.5248], ["Hf", 0.5555, 0.9939, 0.6832], ["Si", 0.7994, 0.2543, 0.4978], ["N", 0.3519, 0.6937, 0.5652], ["O", 0.1432, 0.6375, 0.6329], ["N", 0.9786, 0.2001, 0.7551], ["Hf", 0.4664, 0.3233, 0.3933], ["O", 0.1772, 0.4055, 0.2713], ["N", 0.4706, 0.3492, 0.8077], ["H", 0.8576, 0.0932, 0.2069], ["H", 0.8046, 0.3911, 0.2391], ["H", 0.2083, 0.444, 0.238], ["H", 0.4614, 0.6942, 0.2324], ["H", 0.7926, 0.4392, 0.8507], ["H", 0.1599, 0.9409, 0.9173], ["H", 0.5645, 0.1008, 0.8076], ["H", 0.4091, 0.8125, 0.8436]]}, "definitions": "The barrier for holes is the channel's valence edge less the insulator's, and that for electrons is the insulator's conduction edge less the channel's. By our own rule, the glass's valence edge passes over one filled level for every 20 anions, which in oxides usually puts it 0.2 to 0.7 eV under the highest, and with nitrogen can put it further. Its conduction edge passes over up to as many empty levels that are spread over fewer than ten atoms.", "run_times": ["r²SCAN and HSE06 on the channel in our DFT code, 2 runs (3 to 12 atoms): 24 to 45 s each on 16 vCPUs (AMD EPYC, Intel Xeon).", "melt, quench and vibrations of the glass with PET-MAD, 6 runs (110 atoms): 1,594 to 2,235 s each on 4 vCPUs (AMD EPYC).", "r²SCAN relaxation of the glass in our DFT code, 6 runs (110 atoms): 132 to 493 s each on 16 vCPUs (AMD EPYC, Intel Xeon).", "levels of the glass in our DFT code, once with HSE06 and twice with dielectric-dependent PBE0, 6 runs (110 atoms): 408 to 631 s each on 16 vCPUs (AMD EPYC, Intel Xeon).", "melt and quench of the film with PET-MAD, 16 runs (143 atoms): 850 to 3,036 s each on 4 vCPUs (AMD EPYC, Intel Xeon).", "relaxation of the sheet on the film with PET-MAD and D3, 16 runs (179 atoms): 401 to 699 s each on 4 vCPUs (AMD EPYC).", "r²SCAN+rVV10 relaxation of the stack in our DFT code, 16 runs (179 atoms): 106 to 358 s each on 16 vCPUs (AMD EPYC, Intel Xeon)."]}